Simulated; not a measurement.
{"title": "the dangling bond of (*Ge)₂(*SiH)Ge• taking Br from Br₂, on Si₀.₅Ge₀.₅(100)-(2×1), with one H on each dimer atom", "sort": "a dangling bond's halogenation", "process": "chemical etching, by neutral molecules or atoms in a vacuum, with no ions, light or solvent", "equation": "(*Ge)₂(*SiH)Ge• + Br₂(g) → (*Ge)₂(*SiH)GeBr + Br(g)", "notation": "A star marks an atom that is bound to the rest of the solid, a dot a dangling bond, and (g) one molecule or atom in the gas.", "surface": "Si₀.₅Ge₀.₅(100)-(2×1), with one H on each dimer atom. On the reacting Ge atom, H was taken off, which leaves a dangling bond.", "molecules": ["Br₂, bromine"], "series": [{"series": "A dangling bond takes a halogen from a molecule (the surface: Si₀.₅Ge₀.₅(100)-(2×1), with one H on each dimer atom; the site: 1; the atom's end groups: none; the atom's bonds to the solid: 3)", "what_changes": "the etchant", "here": "Br₂"}, {"series": "A dangling bond takes a halogen from a molecule (the etchant: Br₂; the atom's end groups: none; the atom's bonds to the solid: 3)", "what_changes": "the surface and its site", "here": "Si₀.₅Ge₀.₅(100)-(2×1), with one H on each dimer atom; site 1; (*Ge)₂(*SiH)Ge"}], "method": {"slab": "The slab was cut from the bulk crystal, with 7 atomic layers and an H-capped back. The lowest 2 layers and their H are held. For this record DFT relaxed all but the 32 held atoms of the slab's 79 (Ge₂₈Si₂₈H₂₃), in a periodic cell of 11.07 by 11.07 Å at 90° (1.22 nm²) that is 27.5 Å high. The cell's sides and the held atoms' places were set beforehand, with our DFT code, another plane-wave PAW code.", "dft": "Plane-wave PAW DFT in VASP 6.6.1, with a cutoff of 500 eV, a 2×2 mesh of k-points shifted from Γ by 0.5 and 0.5 of a step, Gaussian smearing of 0.01 eV and a dipole correction. Each gas is one molecule in a box, at the same cutoff. The PAW datasets are VASP's Br_GW, Ge_GW, Ge_d, H_GW and Si, whose projectors are applied in real space on slabs. Of an element's two, the one with the d shell as valence is for its atoms in the bonds that the search named, those that leave, those bound to N, O or F before the step, and a gas's. Structures were converged on r²SCAN+rVV10's own forces, to 0.03 eV/Å unless a doubt says otherwise, by our optimiser, in which a learned potential only chooses the next point. Each energy is then a single point from a fresh start, with its total moment held at a whole number. Where a closed shell on a slab had orbitals that polarise easily, or a narrow gap, a start with opposed moments was tried too, and a triplet if that won, if the gap was narrow or, in r²SCAN+rVV10, if one atom had filled and empty levels close together. A molecule with a small gap was tried at other total moments. Other methods began from r²SCAN+rVV10's moments, and on a slab kept an open shell's total. The lowest state is given, and that search can miss a lower one. The values in HSE06-D3(BJ), rev-vdW-DF2 and RPBE are such single points on r²SCAN+rVV10's structures, and not those methods' own minima or saddles. RPBE has no dispersion term, so can put a state that dispersion binds, as it does a large adsorbed molecule, far too high. Short launches in RPBE start each run, seed its spins, and print the charges of r²SCAN+rVV10's orbitals, which they then hold still. Their energies and forces, of which VASP can warn, aren't used. HSE06's exact exchange is on VASP's coarser grid (PRECFOCK = Fast), which by an estimate puts about 1% of such cases off by 0.02 to 0.05 eV, or over 10% of a small value.", "search": "Paths were searched with the potential PET-MAD (PET-MAD-S 1.6, learned from r²SCAN without spin), with D3(BJ) added. From 1 choice of reacting atoms it relaxed 112 poses with the bonds half made, tried to climb from 22 of them to saddles, and drove the bonds from 10 other starts, and found 11 paths, repeats included. One of the lowest paths was then tried in DFT. A lower path, or another reaction altogether, may exist. Any barrier between the gas and the path's start wasn't searched for in DFT. Beside those counts, a second search from 40 new starts, with another learned potential, offered DFT two further paths. The lowest product was also sought by a second search, from new starts.", "zero_point_terms": "They are harmonic, from the vibrations of 7 atoms at and around the reacting bonds, with all the others held. DFT's are from central differences of 0.03 Å, which soften the turning of an X–H, so that a free H₂'s or HF's reads up to about 200i cm⁻¹. "}, "known_errors": ["For five abstractions of H from silanes and germane by H or Br atoms in the gas, whose measured activation energies are 0.03 to 0.22 eV, r²SCAN+rVV10 and HSE06-D3(BJ) gave no barrier, and CCSD(T) on r²SCAN+rVV10's paths was 67% too low, so all missed our mark. These checks, and any counts of repeated searches, are from calculations in our DFT code, another code. The quickest 26 of 28 steps that were searched afresh in both codes had the same sort of outcome, though in one a search found only a part of the path. Their r²SCAN+rVV10 barriers and other energies differed by a mean 0.018 eV (under 2%), and by at most 0.05 eV but for two reaction energies (0.13 and 0.28 eV), whose searches probably found different products. The other 2 weren't compared.", "In a random 44 steps with a whole barrier, a harder search from another seed moved that by a mean 0.04 eV (3%), and lowered no highest saddle by over 0.05 eV, but in two it found only a barrier 0.3 or 0.5 eV (5 or 48%) higher. Of eight with a partial or stray path, it lowered one by 1.05 eV (75% of those barriers' mean). Of 11 with no barrier, it gave a saddle in one. ", "Energies are electronic ones, extrapolated to no smearing, with no zero-point, thermal or entropy terms and no spin–orbit coupling. They hold for this slab and coverage, and the slab's size wasn't varied for this case."], "doubts": ["Semilocal DFT spreads an unpaired electron too widely, which usually lowers a radical's barriers, and can remove them.", "Spin–orbit coupling is left out. It would lower the freed halogen atom, so the reaction energy is too high, and more so for Br than for Cl.", "The alloy is one random arrangement, with each layer half Ge and every dimer Si–Ge, whereas Ge gathers at a real face.", "Some of these results are doubtful; see the notes after them."], "reacting_bonds": {"mechanism_searched": "The reacting Ge atom takes Br from the molecule, whose rest leaves as a radical.", "site_and_mechanism": "directly", "bonds_to_form": ["Ge52–Br80"], "bonds_to_break": ["Br80–Br81"]}, "outcome": "No barrier was found along this path. DFT followed it downhill to the reacted state. It starts 0.14 eV below the reactants apart, with the gas's nearest atom 4.1 Å from one of the surface's. The step's largest rise is from the path's end to the products apart.", "values": [{"quantity": "barrier from the path's start to its end", "definition": "No saddle was found, in r²SCAN+rVV10. The other methods didn't test that.", "eV": {"r²SCAN+rVV10": 0.0}}, {"quantity": "largest rise, with further reactions", "definition": "Each method's own largest rise from one state to a later one, between the reactants and the products, among the states that it calculated. In r²SCAN+rVV10 it's from the path's end to the products apart. It isn't that of the equation as written, since other bonds have changed too (in the path's end, Si48–Br81 formed).", "eV": {"r²SCAN+rVV10": 1.07, "HSE06-D3(BJ)": 0.91, "rev-vdW-DF2": 1.3, "RPBE": 0.58}, "agreement": "The slab's 3 methods with dispersion span 0.39 eV, or 36% of r²SCAN+rVV10's value.", "zero_point_term_to_add_eV": {"r²SCAN+rVV10": -0.02}}, {"quantity": "reaction energy", "definition": "The energy of the products apart less that of the reactants apart. It's negative where the step releases energy. The surface after was relaxed from this path's end, and may not be in its lowest form.", "eV": {"r²SCAN+rVV10": -1.11, "HSE06-D3(BJ)": -1.17, "rev-vdW-DF2": -0.91, "RPBE": -0.77}, "agreement": "The slab's 3 methods with dispersion agree on the sign, and span 0.26 eV, or 23% of r²SCAN+rVV10's value. RPBE, without dispersion, has the same sign as r²SCAN+rVV10.", "zero_point_term_to_add_eV": {"r²SCAN+rVV10": 0.0}}, {"quantity": "reaction energy before anything leaves, with further reactions", "definition": "The energy of the path's end less that of the reactants apart. It isn't that of the equation as written, since other bonds have changed too (in the path's end, Si48–Br81 formed).", "eV": {"r²SCAN+rVV10": -2.19, "HSE06-D3(BJ)": -2.08, "rev-vdW-DF2": -2.21, "RPBE": -1.35}, "agreement": "The slab's 3 methods with dispersion agree on the sign, and span 0.13 eV, or 6% of r²SCAN+rVV10's value. RPBE, without dispersion, has the same sign as r²SCAN+rVV10.", "zero_point_term_to_add_eV": {"r²SCAN+rVV10": 0.02}}, {"quantity": "desorption energy of what leaves, with further reactions", "definition": "The energy of the products apart less that of the path's end. It includes the surface's relaxation afterwards, and no barrier to it was searched for. It isn't that of the equation as written, since other bonds have changed too (in the path's end, Si48–Br81 formed).", "eV": {"r²SCAN+rVV10": 1.07, "HSE06-D3(BJ)": 0.91, "rev-vdW-DF2": 1.3, "RPBE": 0.58}, "agreement": "The slab's 3 methods with dispersion agree on the sign, and span 0.39 eV, or 36% of r²SCAN+rVV10's value. RPBE, without dispersion, has the same sign as r²SCAN+rVV10.", "zero_point_term_to_add_eV": {"r²SCAN+rVV10": -0.02}}], "notes": ["A separate search over sites and conformers found no product of this equation alone that lies more than 0.05 eV below this path's.", "HSE06-D3(BJ)'s values, and any that build on them, are less sure for the path's end, where r²SCAN+rVV10's gap is under 0.3 eV, since exact exchange on so few k-points can open a false gap."], "states": {"about": "All of these are r²SCAN+rVV10's, unless a key names another method. An atom's number is its place in the cell, and a bonded neighbour is any atom within about 1.3 times the sum of the covalent radii, which at a saddle can be a mere contact. Energies count from the surface before the step, with any arriving gas far away. Stiff vibrations are the harmonic ones above 1300 cm⁻¹, of the atoms around the reacting bonds alone. An atom's moment is that within its Voronoi cell. A slab's gap and edges are those of the whole thin slab at its k-points, surface states and underside included, so they aren't the material's own. Those points omit Γ, so they can overstate even the slab's gap, and serve only to compare states. Where a molecule has no bound empty level, its LUMO is a state of its box. The dipole is the whole cell's, and is positive where its positive end is on top. Bader's charges are left out where their basins were doubtful, and on a slab with covalent bonds between like atoms, where their signs can mislead. Hirshfeld's are on another scale, and are usually several times smaller. ", "in_order": [{"state": "the surface before the step", "is": "a minimum", "stiff_vibrations_per_cm": [2156], "bonded_neighbours_Å": {"Ge52": "Ge44 2.45, Ge45 2.45, Si49 2.46"}, "hirshfeld_charges_e": {"Ge52": 0.01}, "moments_muB": {"cell": 1.0, "Ge52": 0.59}, "gap_eV": {"r²SCAN+rVV10": 0.89, "HSE06-D3(BJ)": 1.24}, "band_edges_from_the_vacuum_eV": {"r²SCAN+rVV10": {"highest_filled": -4.99, "lowest_empty": -4.1}, "HSE06-D3(BJ)": {"highest_filled": -5.15, "lowest_empty": -3.92}}, "dipole_e_Å": -0.01}, {"state": "the arriving gas", "is": "a molecule of Br₂", "lengths_Å": {"Br80–Br81": 2.29}, "bonded_neighbours_Å": {"Br80": "Br81 2.29", "Br81": "Br80 2.29"}, "hirshfeld_charges_e": {"Br80": 0.0, "Br81": 0.0}, "homo_lumo_gap_eV": {"r²SCAN+rVV10": 2.64, "HSE06-D3(BJ)": 3.7}}, {"state": "the path's start", "is": "no minimum, but the point from which DFT's free relaxation began, as the potential's search placed it", "energy_eV": -0.14, "lengths_Å": {"Ge52–Br80": 4.1, "Br80–Br81": 2.31}}, {"state": "the path's end", "is": "a minimum", "energy_eV": -2.19, "lengths_Å": {"Ge52–Br80": 2.34, "Br80–Br81": 3.62}, "stiff_vibrations_per_cm": [2176], "bonded_neighbours_Å": {"Ge52": "Br80 2.34, Si49 2.44, Ge44 2.46, Ge45 2.47", "Br80": "Ge52 2.34", "Br81": "Si48 2.58"}, "hirshfeld_charges_e": {"Ge52": 0.09, "Br80": -0.12, "Br81": -0.13}, "moments_muB": {"cell": 1.0, "Br81": 0.11}, "gap_eV": {"r²SCAN+rVV10": 0.06, "HSE06-D3(BJ)": 0.12}, "dipole_e_Å": -0.46, "other_bonds_since_the_reactants": "Si48–Br81 formed"}, {"state": "the surface after the step", "is": "a minimum", "lengths_Å": {"Ge52–Br80": 2.35}, "stiff_vibrations_per_cm": [2170], "bonded_neighbours_Å": {"Ge52": "Br80 2.35, Ge44 2.44, Ge45 2.45, Si49 2.46", "Br80": "Ge52 2.35"}, "hirshfeld_charges_e": {"Ge52": 0.08, "Br80": -0.14}, "gap_eV": {"r²SCAN+rVV10": 1.66, "HSE06-D3(BJ)": 2.05}, "band_edges_from_the_vacuum_eV": {"r²SCAN+rVV10": {"highest_filled": -5.38, "lowest_empty": -3.71}, "HSE06-D3(BJ)": {"highest_filled": -5.59, "lowest_empty": -3.54}}, "dipole_e_Å": -0.21}, {"state": "the leaving gas", "is": "an atom of Br", "bonded_neighbours_Å": {"Br81": "none"}, "hirshfeld_charges_e": {"Br81": 0.0}, "moments_muB": {"molecule": 1.0, "Br81": 1.0}}]}, "structures": {"about": "Positions in Å of the reacting groups and the atoms that hold them, with the vacuum along +z. The minima and saddles are r²SCAN+rVV10's. The slab is periodic in its plane, so two bonded atoms may be printed a cell apart.", "the path's start": "Ge44 6.83 1.43 13.96; Ge45 9.63 4.23 13.88; Si48 12.52 1.29 13.83; Si49 6.05 5.10 15.13; Ge52 7.76 3.33 15.20; Br80 8.17 2.91 19.26; Br81 9.58 1.56 20.49", "the path's end": "Ge44 6.86 1.41 13.90; Ge45 9.65 4.25 13.89; Si48 12.44 1.40 14.16; Si49 6.02 5.13 15.10; Ge52 7.70 3.36 15.13; Br80 7.94 2.88 17.41; Br81 11.30 2.69 16.09"}, "notes_on_the_results": {"doubts": ["By the path's end, Si48–Br81 formed too. The equation doesn't show that, and the energies include it.", "At the path's end what is to leave is still bonded to an overfull atom (Si48–Br81). No sound way on from there was found, so a higher saddle may follow."]}, "run_times": ["r²SCAN+rVV10 relaxation in VASP, with the learned potential PET-MAD choosing the steps (79 atoms): 1,689 s on 16 vCPUs (Intel Xeon).", "r²SCAN+rVV10 single point in VASP, after a rough start in RPBE, 10 runs (79 to 81 atoms): 336 to 2,025 s each on 32 vCPUs (AMD EPYC, Intel Xeon).", "search for the step's paths with the learned potential PET-MAD and D3(BJ) (81 atoms): 804 s on 16 vCPUs (AMD EPYC).", "starts for a second search with the learned potential PET-MAD and D3(BJ) (81 atoms): 185 s on 8 vCPUs (Intel Xeon).", "searches for saddles and their ends with a learned potential, and not DFT (81 atoms): 38 s on one shared H100.", "single points on a second search's paths with the learned potential PET-MAD and D3(BJ) (81 atoms): 61 s on 4 vCPUs (Intel Xeon).", "r²SCAN+rVV10 relaxation in VASP, with the learned potential PET-MAD choosing the steps, 7 runs (79 to 81 atoms): 570 to 6,000 s each on 32 vCPUs (AMD EPYC, Intel Xeon).", "r²SCAN+rVV10 relaxation of a molecule in VASP, with the learned potential PET-MAD choosing the steps, 2 runs (1 to 2 atoms): 99 to 223 s each on 8 vCPUs (AMD EPYC).", "r²SCAN+rVV10 single point of a molecule in VASP, after a rough start in RPBE, 2 runs (1 to 2 atoms): 199 to 435 s each on 8 vCPUs (AMD EPYC).", "r²SCAN+rVV10 search for saddles and their ends in VASP, with the learned potential PET-MAD choosing the steps, 2 runs (81 atoms): 4,655 to 14,340 s each on 32 vCPUs (AMD EPYC).", "search for the lowest product with the learned potential PET-MAD and D3(BJ) (81 atoms): 116 s on 16 vCPUs (AMD EPYC).", "first guesses at the step's saddles with the learned potential PET-MAD and D3(BJ) (81 atoms): 329 s on 16 vCPUs (AMD EPYC).", "relaxations with a learned potential, and not DFT (80 atoms): 8 s on one shared H100.", "checks of the proposed structures with the learned potential PET-MAD and D3(BJ) (81 atoms): 25 s on 8 vCPUs (AMD EPYC).", "rev-vdW-DF2 single point of a molecule in VASP, after a rough start in RPBE, 2 runs (1 to 2 atoms): 129 s each on 8 vCPUs (Intel Xeon).", "RPBE single point of a molecule in VASP, after a rough start in RPBE, 2 runs (1 to 2 atoms): 41 to 75 s each on 8 vCPUs (AMD EPYC, Intel Xeon).", "HSE06-D3(BJ) single point of a molecule in VASP, after a rough start in RPBE, 2 runs (1 to 2 atoms): 54 to 101 s each on 8 vCPUs (Intel Xeon).", "rev-vdW-DF2 single point in VASP, after a rough start in RPBE, 2 runs (79 to 81 atoms): 298 to 572 s each on 32 vCPUs (AMD EPYC).", "RPBE single point in VASP, after a rough start in RPBE, 2 runs (79 to 81 atoms): 181 to 287 s each on 32 vCPUs (AMD EPYC).", "HSE06-D3(BJ) single point in VASP, after a rough start in RPBE, 3 runs (79 to 81 atoms): 1,750 to 15,494 s each on 32 vCPUs (AMD EPYC, Intel Xeon).", "rev-vdW-DF2 single point in VASP, after a rough start in RPBE (80 atoms): 347 s on 16 vCPUs (AMD EPYC).", "RPBE single point in VASP, after a rough start in RPBE (80 atoms): 239 s on 16 vCPUs (AMD EPYC).", "r²SCAN+rVV10 force constants by finite differences in VASP, 3 runs (79 to 81 atoms): 3,941 to 6,854 s each on 32 vCPUs (AMD EPYC).", "r²SCAN+rVV10 force constants by finite differences in VASP, 2 runs (1 to 2 atoms): 281 to 319 s each on 8 vCPUs (AMD EPYC)."]}